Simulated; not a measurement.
{"formula": "CeCuSn", "space_group": "P6_3mc", "property": "magnetic ground state among collinear orders", "method": {"name": "r²SCAN", "program": "dft", "known_error": "On compounds of Ce, Yb and the actinides in our tests, it told rightly whether a magnet has a net moment or is an antiferromagnet in 29 of 41, and gave moments to 30 of 43 that have no magnetic order. Its competing phases and elements may have used any of our builds. Put on one zero, their energies agreed within 0.13 meV per atom in nine of ten, but about one magnetic run in fifty ended in another state."}, "notes": ["The moments are spins alone, and a site's is that within a sphere whose radius is about 0.4 of its atom's shortest bond.", "The values with spin–orbit coupling rest on a further run, with no atom moved and the spins started along c. All the others leave it out. A small change in Ce's spin doesn't show that the coupling matters little.", "r²SCAN leaves the 4f electron of trivalent Ce at the Fermi level, which can make an insulator a metal. A partly filled 4f shell has several states in r²SCAN, and a calculation can end in one that is up to 0.1 eV per atom above the lowest.", "r²SCAN can give a metal moments that are too large, or that the real one lacks, and can choose the wrong order.", "The moment on Ce is the spin alone, without the orbital moment, which opposes the spin and is usually larger."], "caution": "Some of these results are doubtful; see the notes after them.", "values": {"magnetic_order": "antiferromagnetic", "kind_of_order_is_decided_in_this_method": true, "net_moment_μB_per_formula_unit": 0.0, "site_moments_μB": {"Ce": [1.01, -1.01]}, "with_spin_orbit": {"sizes_of_spin_moments_μB": {"Ce": 1.0}}, "without_it_on_the_same_k_points": {"sizes_of_spin_moments_μB": {"Ce": 1.01}}, "list_of_orders": [{"order": "the ground state's order (spins opposed in none of the Ce–Ce pairs at 3.89 Å and 2/3 at 4.59 Å)", "energy_meV_per_magnetic_atom": -6.0}, {"order": "parallel spins", "energy_meV_per_magnetic_atom": 0}, {"order": "spins opposed in half of the Ce–Ce pairs at 3.89 Å and 2/3 at 4.59 Å", "energy_meV_per_magnetic_atom": 6.5}, {"order": "spins opposed in half of the Ce–Ce pairs at 3.89 Å and 1/3 at 4.59 Å", "energy_meV_per_magnetic_atom": 12.4}, {"order": "spins opposed in all of the Ce–Ce pairs at 3.89 Å and 2/3 at 4.59 Å", "energy_meV_per_magnetic_atom": 12.9}]}, "measured": ["The measured magnetic order is antiferromagnetic, with k = (0.115, 0, 0), at 1.6 K, by neutron diffraction, on a single crystal (Chang et al., Journal of Applied Physics, 2005).", "A real order can be non-collinear, or repeat over a longer distance than any of the few arrangements that are calculated.", "Measured: saturation moment per atom 0.3333 μB (in a saturating field, 5 K, VSM magnetisation at 80 kOe)."], "structure": {"cell": {"a": 4.594, "c": 7.778}, "sites": [["Ce", "2a", 0, 0, 0], ["Cu", "2b", "1/3", "2/3", 0.2006], ["Sn", "2b", "1/3", "2/3", 0.7661]], "relaxed_in": "r²SCAN", "starting_structure": "a calculated one from the Materials Project"}, "ground_state": {"method": "r²SCAN", "program": "dft", "energy_above_hull_meV_per_atom": 0}, "notes_on_the_results": {"notes": ["By their coarse meshes of k-points, the list's energies can be several meV off.", "Spins are parallel out to 3.89 Å, and opposed in 2/3 of the Ce–Ce pairs at 4.59 Å and in 2/3 at 6.02 Å. The spins form alternating (100) layers, 4.0 Å apart.", "This is the lowest state found from eight collinear starts. The list's distances and energies, per Ce, are from rougher runs with fewer k-points, on the structure relaxed from parallel spins. With the full k-points, and relaxed only where that promised a gain, this state lies 6.5 meV per Ce below parallel spins. Relaxing this order promised next to no gain, so its structure is the one to which the parallel start relaxed. The list leaves out further states, from +19.6 up."]}}